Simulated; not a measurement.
{"step": "CH3C(CH2)NC* → CH3C(CH2)N* + C*", "face": "NiSi(111)", "about": "Part of a network of reactions for the thermal atomic layer deposition of NiSi on itself. The slab was cut from the crystal at rev-vdW-DF2's lattice (a = 5.156, b = 3.364, c = 5.600 Å), and is 8.2 Å thick, with its lowest 57% of atoms held and Ni and Si outermost. In rev-vdW-DF2 it had the lowest surface energy, by only 1 to 3%, of 39 endings of 9 low-index faces that aren't polar, each in its smallest cell, at chemical potentials midway between those of the film's equilibria with its two neighbouring solids. In rev-vdW-DF2's tests of this slab with Cl, CO and an adatom, a finer k-mesh than the energies' moved an energy of adsorption by up to 0.01 eV (0.8%), a wider cell (where the site was the same) by 0.009 eV (0.7%), and more held layers by 0.03 eV (2.3%), where the percentages are of those energies' mean size.", "method": "Plane-wave PAW DFT in our DFT code. rev-vdW-DF2 made the structures and vibrations, from starts that learned potentials proposed, and r²SCAN+rVV10, optB88-vdW and RPBE are single points on those structures. optB88-vdW is close kin to rev-vdW-DF2, so their agreement shows little, and RPBE has no dispersion, so it binds large fragments too weakly. A star marks what is adsorbed. Each fragment is alone in its cell on a clean face, where a film that grows is crowded and rough. Energies are electronic, with no zero-point energy unless they say so. The slab is Ni42Si48, with its lowest 51 atoms held, in a cell of 1.16 nm² by 25 Å, with a dipole correction. Its k-mesh is 2×2 shifted for structures and 3×3 shifted for energies, which are extrapolated from a Gaussian smearing of 0.2 eV. Each energy had a search for lower electronic states. rev-vdW-DF2's also tested for a magnet, and the other methods have spin only where it found one. Wavenumbers are with the slab held still, so by the reduced mass the stretch of a bond to one of its atoms is too low, by up to about half where that atom is much the lighter. Reactants and products are each at their lowest found, and apart, from runs that aren't among those timed here. Atoms count as bonded within 1.22 times the sum of their covalent radii plus 0.1 Å, and hollows of different stacking aren't told apart.", "search": "The learned potential PET-MAD began 18 scans and 40 guesses with the bonds half made, and refined the lowest, which it also tried at 24 other places. Another learned potential climbed from 32 copies of the lowest tops. A second search began from a low pose of CH3C(CH2)NC* that DFT had relaxed. DFT tried 3 of the lowest paths, and a lower one may exist. Moves between sites and conformers are taken to be faster than the step. One calculator jumped between all these structures, which is the likely cause of any warning on its trajectory's energy.", "known_errors": ["Against 15 barriers of small molecules on Ru, Rh, Ir and NiAl, derived from measurements (three are those of functionals that match molecular beams, one of them RPBE), the mean absolute error was 0.41 eV (46% of the mean size) in rev-vdW-DF2, 0.50 (55%) in r²SCAN+rVV10, 0.35 (39%) in optB88-vdW and 0.16 (18%) in RPBE. On average rev-vdW-DF2 put the 7 from the gas 0.56 eV (77%) too low, the 5 splittings on the surface 0.29 eV (31%) too low and the 3 recombinations 0.28 eV (22%) too high. In rev-vdW-DF2, 29 differences between them of over 0.2 eV (0.87 on average) were 58% off, and 86% had the right sign. So rev-vdW-DF2 missed our pass mark (0.2 eV and 25%, with differences under 50% off and 85% right in sign). RPBE met it. Trends between faces are barely tested. No measured case had a halogen, a precursor or a large ligand, or was on Mo or a silicide.", "A random 162 steps were searched again on PET-MAD alone, about three times as hard and from another seed. In rev-vdW-DF2 its top was over 0.1 eV lower (about 14% of a typical barrier) in 24, and that much higher in 11. Only 10 of the lower ones were converged saddles that lead to the products, and those were at most 0.5 eV lower.", "As a test of the program alone, VASP made r²SCAN+rVV10 single points on the same structures for 1099 steps of smaller fragments without spin. Its barriers differed from our DFT code's by a mean 0.004 eV (0.6% of their mean size), and by at most 0.03."], "outcome": "The top is a saddle that was converged on DFT's forces, with a negative curvature along its mode. DFT relaxations from its two sides gave the structures before and after it. Those could stop at 0.05 eV/Å, so either may be a shelf and no true minimum.", "top_above_the_reactants_eV": {"rev-vdW-DF2": 1.4, "r²SCAN+rVV10": 1.53, "optB88-vdW": 1.31, "RPBE": 1.17, "range": "0.36 eV, 27% of their mean size (0.22 eV without RPBE)"}, "reaction_energy_eV": {"rev-vdW-DF2": -0.27, "r²SCAN+rVV10": -0.42, "optB88-vdW": -0.37, "RPBE": -0.34, "range": "0.15 eV, 43% of their mean size (0.15 eV without RPBE)", "signs": "agree"}, "rates": {"about": "By transition-state theory, at kT/h over the highest in free energy of the top and the two sides, with no tunnelling, diffusion or count of equivalent paths. Where two fragments meet, a constant is per site, and is to be multiplied by both coverages. The adsorbate's atoms vibrate harmonically on a rigid slab, with imaginary modes and those under 50 cm⁻¹ raised to that, which understates the entropy of what is loosely bound.", "°C": [200, 300, 400], "forward": {"rev-vdW-DF2_zero_point_change_to_the_top_eV": -0.08, "rev-vdW-DF2_prefactor_over_the_top_at_300_°C_per_s": "6.0e+13", "log10_rate_constant_per_s": {"rev-vdW-DF2": [-0.4, 2.1, 3.9], "r²SCAN+rVV10": [-1.8, 1.0, 3.0], "optB88-vdW": [0.5, 2.9, 4.6], "RPBE": [2.1, 4.2, 5.7], "range": [3.9, 3.2, 2.7], "range_without_RPBE": [2.3, 1.9, 1.6]}}, "backward": {"rev-vdW-DF2_zero_point_change_to_the_top_eV": -0.05, "rev-vdW-DF2_prefactor_over_the_top_at_300_°C_per_s": "1.8e+13", "log10_rate_constant_per_s": {"rev-vdW-DF2": [-4.0, -0.9, 1.2], "r²SCAN+rVV10": [-7.0, -3.4, -0.9], "optB88-vdW": [-4.2, -1.1, 1.1], "RPBE": [-2.3, 0.5, 2.5], "range": [4.7, 3.9, 3.4], "range_without_RPBE": [3.0, 2.5, 2.1]}}}, "in_rev-vdW-DF2": {"apart": {"CH3C(CH2)NC*": "C to 1 Ni and 1 Si; N to 1 Si; C to 1 Si (×2)", "CH3C(CH2)N*": "C to 1 Si; N to 1 Ni and 1 Si", "C*": "C to 1 Ni and 3 Si"}, "along_the_path": {"before": {"eV_against_the_top_on_the_structures_mesh": -0.42, "parting_C1–N2_Å": 1.47, "bonded": "C to 1 Ni and 3 Si; N to 1 Si; C to 1 Si"}, "top": {"eV_against_the_top_on_the_structures_mesh": 0.0, "parting_C1–N2_Å": 1.98, "bonded": "C to 1 Ni and 3 Si; N to 1 Si; C to 1 Si"}, "after": {"eV_against_the_top_on_the_structures_mesh": -0.62, "parting_C1–N2_Å": 2.94, "bonded": "C to 1 Ni and 3 Si; N to 1 Si; C to 1 Si"}}, "at_the_top": {"bonds_to_the_slab_Å": {"C1–Si(s)": [1.92, 1.94, 2.1], "C1–Ni(s)": [2.1], "N2–Si(s)": [1.79], "C4–Si(s)": [1.96]}, "own_bonds_Å": {"N2–C3": 1.29, "C3–C4": 1.49, "C3–C7": 1.5}, "bader_charge_e": -2.67, "bader_charges_e": {"C1": -1.54, "N2": -1.37, "C3": 0.63, "C4": -0.58, "C7": 0.02}, "work_function_eV": {"clean": 4.92, "with_it": 4.22}, "d_band_centre_of_the_bonded_atoms_when_clean_eV": -1.9, "largest_move_of_a_slab_atom_Å": 0.41, "wavenumbers_cm-1": "235i 98 120 146 196 273 333 363 372 457 557 585 619 706 853 946 978 1054 1087 1209 1339 1385 1409 1417 1520 2931 2940 2988 3015 3045", "structure_Å": "C1 0.00 0.00 0.32; N2 0.66 1.48 1.45; C3 1.74 1.56 2.16; C4 2.70 2.67 1.90; H5 3.54 2.67 2.61; H6 2.20 3.66 1.94; C7 2.08 0.52 3.18; H8 3.10 0.15 3.02; H9 2.05 0.97 4.19; H10 1.37 -0.32 3.13; Si(s) -1.05 -1.49 -0.33; Ni(s) -1.71 0.83 -0.56; Si(s) 0.27 2.01 -0.21; Si(s) 1.76 -0.37 -0.36; Si(s) 3.36 2.57 0.06"}}, "doubts": ["Some of these results are doubtful; see the notes after them."], "notes_on_the_results": {"doubts": ["CH3C(CH2)NC* moves an atom of the slab by 1.05 Å, so it doesn't simply lie on the face as that was cut.", "C* moves distant atoms of the slab by up to 0.46 Å, so its energy may include a change of the face itself."]}, "run_times": ["a search for a fragment's poses with the learned potential PET-MAD (100 atoms): 1,047 s on 16 vCPUs (AMD EPYC).", "a search for a step's saddles with the learned potential PET-MAD, 2 runs (100 atoms): 662 to 743 s each on 16 vCPUs (AMD EPYC).", "rev-vdW-DF2 search for a saddle and its ends in our DFT code, with the learned potential PET-MAD choosing the steps, 2 runs (100 atoms): 639 to 2,171 s each on 16 vCPUs (AMD EPYC, Intel Xeon).", "rev-vdW-DF2 relaxation of a slab in our DFT code (90 atoms): 40 s on 16 vCPUs (AMD EPYC).", "rev-vdW-DF2 single point on a slab in our DFT code, with a search for lower electronic states, 3 runs (90 to 100 atoms): 27 to 301 s each on 16 vCPUs (AMD EPYC).", "r²SCAN+rVV10 single point on a slab in our DFT code, with a search for lower electronic states, 2 runs (90 to 100 atoms): 126 to 266 s each on 16 vCPUs (AMD EPYC, Intel Xeon).", "optB88-vdW single point on a slab in our DFT code, with a search for lower electronic states, 2 runs (90 to 100 atoms): 44 to 94 s each on 16 vCPUs (AMD EPYC, Intel Xeon).", "RPBE single point on a slab in our DFT code, with a search for lower electronic states, 2 runs (90 to 100 atoms): 29 to 138 s each on 16 vCPUs (AMD EPYC, Intel Xeon).", "searches for saddles and their ends with a learned potential, and not DFT (100 atoms): 30 s on one shared H100.", "rev-vdW-DF2 force constants of an adsorbate by finite differences in our DFT code, 2 runs (100 atoms): 558 to 716 s each on 16 vCPUs (AMD EPYC)."]}